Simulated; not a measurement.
{"defect": "S in place of C", "passivant": "H", "place": "2.2 Å into the 4H-SiC from interface 1, 4H-SiC(11-20) under SiO₂", "stack": "SiO₂ on 4H-SiC(11-20)", "series": ["H beside an impurity on one C site of 4H-SiC (at C132) in a stack of SiO₂ on 4H-SiC(11-20), by the impurity"], "model": "The clean cell has 247 atoms and is 10.7 × 10.1 Å in the plane. It repeats 15 Å of 4H-SiC and 11 Å of amorphous SiO₂, with no vacuum. In the plane the 4H-SiC has r²SCAN's lattice constant (a = 3.078 Å). The film is one small, fully bonded network of about 2.2 g/cm³, which stands in for the glass. Interface 1 has seven Si–O, four C–Si and three C–O bonds to the film. Interface 2 has seven Si–O, five C–Si and two C–O bonds to the film. The cell is one of 48 networks that were annealed by switching bonds under a model of springs, with four H atoms on chosen sorts of site. The learned potential PET-MAD relaxed the lowest, and r²SCAN chose among eight for a low energy, a clean gap, a small field in the channel and a usual density. The cell was aged until 47 anneals and pushes with PET-MAD proposed nothing that r²SCAN put 0.01 eV lower. r²SCAN then relaxed its atoms and its period. A real interface has many local structures, and this is only one.", "method": "Plane-wave PAW DFT in our DFT code, with waves that fade out about a cutoff of 510 eV and end at 561, the one k-point (¼, ¼, ¼) and 0.01 eV of Gaussian smearing. The meta-GGA r²SCAN and the screened hybrid HSE06 each relaxed all the atoms, at a fixed lattice. The learned potential PET-MAD, which knows no charge, relaxed 98 starts of the bare defect and 74 with the passivant, and proposed their forms. Rough neutral single points, and then the relaxed states' orbitals, suggested which charges could be stable with the Fermi level between about -1.6 and 4.7 eV on HSE06's scale below. No charge past ±4 was tried, nor past ±2 in a cell that differs from the clean one only by an O atom or an added H. r²SCAN relaxed the likeliest forms, and any that were built by rule, with the charge +2, +1, 0, −1 or −2 when bare and +3, +2, +1, 0 or −1 with the passivant. In each charge that the bare defect or the passivated one held, it also relaxed any new form among the lowest two that another learned potential found from those forms and 32 or more distortions. For the bare and the passivated defect that search had two rounds, whose starts and forms are counted together, repeats included. The second had more and other distortions, and handed up to twice as many forms to r²SCAN. Since the first binding energies suggested that the two cells had settled differently, each was then also started from the other's stable states, with the passivant taken out or put in as ions. HSE06 relaxed the lowest of them, and further starts. Each charge's lowest state was then solved again with a free spin and a search for lower electronic states. A charge counts only if it stays at the defect, and its periodic images are removed by this study's own solution of Komsa and Pasquarello's model for layered dielectrics. The single points are only of the charges that HSE06 holds. So small a cell can't show a shallow level. A layer's band edges are calculated apart, in the same functional on a k-mesh, and lined up by the potential at its inner atoms. They are the bulk material's, and lack a thin layer's confinement, though a monolayer's are those of the lone sheet. A crystal's have r²SCAN's shift from spin–orbit coupling, which nothing else has, and a glass's lie in the tails of its bands. No energy has vibrations or temperature.", "known_errors": "Against 10 measured activation energies of H₂'s reaction with dangling bonds and of the H's loss, with zero-point terms, HSE06 was 0.35 eV off on average (16% of their size). That missed our marks, but beat predicting no change between like cases. The others' mean misses were: HISS 0.36 eV (17%), r²SCAN 0.39 eV (18%). At the Si and Ge of a channel, its barriers counted from H₂ in the gas were on average 0.33 eV too low (21%), and its energies to free an H atom 0.48 eV too high (18%). Some of the measured barriers count from H₂ dissolved in the oxide, which could move that first error by 0.1 eV (6%) either way. Those are all in Si, SiGe, SiC or SiO₂, and no other material's, passivant's or step's energy was checked. r²SCAN's anharmonic X–H stretches were on average 2.6% from 12 measured ones, some of them on free surfaces. That failed our check, as it did no better between like cases than predicting no change. Against 10 measured levels of dangling bonds at Si and SiC under SiO₂, HSE06 was 0.58 eV off on average (28% of the gap). That failed our check, as it did no better between like cases than predicting no change. On Si its +1/0 levels were on average 0.31 eV too low (28%), and its 0/−1 levels 0.13 eV too high (12%). On SiC those of a C adatom over a second-layer C, which may not be the measured centre, were 2.01 eV too high (62%). On the hollow site, which was tried afterwards, its +1/0 level was 0.43 eV too low (13%), and its 0/−1 level 0.92 eV too high (28%). Against 46 measured levels of main-group defects in bulk crystals, placed in the middle of such stacks' channels, HSE06 gave a value for 43, and was 0.13 eV off on average (7% of the gap). That missed our marks, but beat predicting no change between like cases. Against 24 measured levels of transition metals placed likewise, HSE06 was 0.18 eV off on average (13% of the gap). That passed our check. Against 9 measured levels in insulators, which are less surely assigned, HSE06 gave a value for 7, and was 0.54 eV off on average (8% of the insulator's calculated gap), mostly too low. That missed our marks, but beat predicting no change between like cases. Against 36 measured valence offsets at insulators, HSE06 was 0.73 eV off on average (36% of their size), mostly too low. That missed our marks, but beat predicting no change between like cases. HSE06's isotropic hyperfine couplings were a median of 22% from 9 measured ones. That missed our marks, but beat predicting no change between like cases. A 4×4 k-mesh moved r²SCAN's formation energies of seven defects by up to 0.03 eV (about 1%) in a stack on Si that is 12 Å wide, and a Si vacancy's by 0.18 eV (about 5%) in one of 11 Å. The search for forms had one round unless the method says two, and it can miss a lower one, above all in a glass. After one round, a harder search put some charge over 0.1 eV lower in r²SCAN in 18 of 70 random defects, by 0.55 eV on average (19% of those formation energies) and up to 1.3. After two, a third round did so in 8 of 50 others, by 0.47 eV on average (23% of those formation energies) and up to 1.0. A state with fewer than two unpaired electrons had our DFT code's light search for lower electronic states, and its standard one lowered none of 180 such states. In 139 defects, VASP's r²SCAN levels on the same structures differed by 0.02 eV on average (0.8% of the first layer's HSE06 gap). In 73 cases drawn at random, a wider search from another seed found a passivated form over 0.1 eV lower in r²SCAN for 21, by up to 3.44 eV (74% of its binding energy). In 69 cases, VASP's r²SCAN binding energy on the same structures differed by 0.03 eV on average (0.5%).", "notes": ["The lone interstitial: In HSE06's charge +1 it brings the new bonds Si85–H248 and C104–H248. In HSE06's charge −1 it brings the new bonds Si89–H248, Si101–H248, Si103–H248 and Si121–H248.", "At a level outside the gap of 4H-SiC, one of the two charges would in time give its carrier to those bands. It stays at the defect here, since this thin cell's gap is wider or its own atoms hold it.", "Bare: In r²SCAN the search found a lower electronic state for charge +2, whose energy is given without a relaxation of its own.", "Bare: In HSE06's charge −1 the unpaired carrier is diffuse, with 27% of its spin near the defect and at most 14% on any atom, and the level 0/−1 lies near or past a band edge. So that may be a shallow state which this small cell confines, and whose depth it can't give.", "With the passivant: In HSE06 these atoms have left their sites in the clean stack, by up to 2.0 Å: in charge +2, Si153. The energies and levels of such a charge include that rearrangement.", "With the passivant: In HSE06's charge 0 the unpaired carrier is diffuse, with 37% of its spin near the defect and at most 18% on any atom, and the level +1/0 lies near or past a band edge. So that may be a shallow state which this small cell confines, and whose depth it can't give.", "The interstitial H that some binding energies count from isn't at the named place in every charge. In HSE06 its charge −1 lies 5.3 Å into the 4H-SiC."], "conventions": "Edges, levels and orbitals count from each functional's own valence edge of 4H-SiC, where that layer comes nearest to the bare defect, though a lone interstitial inside that layer counts from the edge at its own place. A built-in field makes that edge vary with depth, which moves any energy that changes the charge. A binding energy is what it takes to remove the passivant, and a reaction energy is negative where passivation gives energy off. An energy at an edge or at mid-gap has the Fermi level there in 4H-SiC, and each defect in its lowest held charge. Atoms keep their numbers in the clean stack, added ones follow those, and z runs across the layers. Each near atom is at its periodic image nearest the defect, so a bond may cross the cell's edge. An IAO charge is an atom's charge in our DFT code's intrinsic atomic orbitals.", "band_edges_eV": {"HSE06": {"4H-SiC": {"valence": 0.0, "conduction": 3.13}, "amorphous SiO₂": {"valence": -2.4, "conduction": 5.07}}, "HISS": {"4H-SiC": {"valence": 0.0, "conduction": 3.67}, "amorphous SiO₂": {"valence": -2.72, "conduction": 5.82}}, "TASK": {"4H-SiC": {"valence": 0.0, "conduction": 2.96}, "amorphous SiO₂": {"valence": -2.22, "conduction": 6.28}}, "r²SCAN": {"4H-SiC": {"valence": 0.0, "conduction": 2.6}, "amorphous SiO₂": {"valence": -1.99, "conduction": 4.37}}, "G₀W₀ from HSE06, in the bulk crystal, on HSE06's scale, with no like correction to the defect's levels": {"known_error": "G₀W₀'s edges aren't shown to be better than the hybrids'. It has no vertex terms or vibrations, its gap of Si is 1.41 eV, or 26% over the 1.12 measured at room temperature, and a start from r²SCAN made seven crystals' gaps 6 to 15% narrower.", "4H-SiC": {"valence": -0.68, "conduction": 3.01}}}, "binding_energy_eV": {"against a free H atom": {"with both in charge +1": {"HSE06": 2.84, "HISS": 2.83, "r²SCAN": 2.75}, "with both in charge 0": {"HSE06": 1.14, "HISS": 1.1, "r²SCAN": 1.19}, "with both in charge −1": {"HSE06": 2.03, "HISS": 2.11, "r²SCAN": 1.99}, "at the valence edge": {"HSE06": 2.94, "HISS": 3.31, "r²SCAN": 2.75}, "at mid-gap": {"HSE06": 2.72, "HISS": 2.83, "r²SCAN": 2.55}, "at the conduction edge": {"HSE06": 1.64, "HISS": 1.76, "r²SCAN": 1.56}}, "against interstitial H, as found at one place 6.8 Å into the 4H-SiC": {"at the valence edge, where HSE06 gives that the charge +1": {"HSE06": 1.26, "r²SCAN": 1.45}, "at mid-gap, where HSE06 gives that the charge +1": {"HSE06": 2.61, "r²SCAN": 2.54}, "at the conduction edge, where HSE06 gives that the charge −1": {"HSE06": 0.48, "r²SCAN": 0.46}}}, "reaction_energy_at_mid-gap_eV": {"exchanging atoms with H₂ molecules": {"HSE06": -0.45, "HISS": -0.57, "r²SCAN": -0.21}}, "effect on the gap of 4H-SiC": {"bare, it has a deep level in the gap; with the passivant, it has a deep level in the gap": ["HSE06", "HISS", "TASK", "r²SCAN"]}, "lowest_held_charges_as_the_Fermi_level_rises_through_that_gap": {"bare": {"HSE06": ["+1", "0"], "HISS": ["+1", "0"], "TASK": ["+1", "0"], "r²SCAN": ["+1", "0"]}, "passivated": {"HSE06": ["+2", "+1", "−1"], "HISS": ["+2", "+1", "−1"], "TASK": ["+1", "−1"], "r²SCAN": ["+1", "−1"]}}, "charge_transition_levels_eV": {"bare": {"+1/0": {"HSE06": 1.45, "HISS": 1.84, "TASK": 1.1, "r²SCAN": 1.1}, "0/−1": {"HSE06": 3.52, "HISS": 4.03, "TASK": 3.35, "r²SCAN": 3.03}}, "passivated": {"+2/+1": {"HSE06": 0.1, "HISS": 0.48, "TASK": -0.23, "r²SCAN": -0.15}, "+1/0, which are never the lowest together in HSE06": {"HSE06": 3.14, "HISS": 3.58, "TASK": 2.95, "r²SCAN": 2.66}, "+1/−1": {"HSE06": 2.89, "HISS": 3.3, "TASK": 2.62, "r²SCAN": 2.44}, "0/−1, which are never the lowest together in HSE06": {"HSE06": 2.63, "HISS": 3.01, "TASK": 2.29, "r²SCAN": 2.23}}}, "agreement_of_the_functionals": {"spread_of_the_binding_energy_at_mid-gap": "0.28 eV, or 10% of HSE06's binding energy", "all_give_the_reaction_with_the_elements_one_sign": true}, "bare_at_mid-gap_in_HSE06": [{"charge": "0", "net_spin_moment_mu_B": 0, "atoms": [{"atom": "S248", "bonds_angstrom": {"Si121": 2.148, "Si141": 2.158, "Si131": 2.163}, "bond_angles_degrees": [104.9, 108.2, 108.2], "iao_charge": -0.14}, {"atom": "C154", "bonds_angstrom": {"Si153": 1.758, "Si155": 1.759, "Si135": 1.766}, "bond_angles_degrees": [111.6, 119.7, 124.6], "iao_charge": -1.31, "iao_charge_in_the_clean_stack": -0.63}, {"atom": "O241", "bonds_angstrom": {"Si179": 1.627, "Si153": 1.634}, "bond_angles_degrees": [95.0], "iao_charge": -0.93, "iao_charge_in_the_clean_stack": -0.66}], "new_bonds_angstrom": {"Si121–S248": 2.15, "Si131–S248": 2.16, "Si141–S248": 2.16, "Si153–O241": 1.63}, "broken_bonds_angstrom": {"C154–O241": 2.79}, "largest_move_of_a_host_atom_angstrom": {"within 5 Å": 1.33, "beyond": 0.91}, "localised_orbitals": [{"eV": 1.1, "spin": "both", "filling": 1.0, "share_on_the_near_atoms": 0.72, "largest_shares": {"C154": 0.52}}], "included_correction_for_periodic_images_eV": -0.01}], "passivated_in_HSE06": [{"charge": "+2", "net_spin_moment_mu_B": 1, "atoms": [{"atom": "S248", "bonds_angstrom": {"Si141": 2.143, "Si131": 2.177, "Si121": 2.18}, "bond_angles_degrees": [104.9, 105.5, 107.6], "iao_charge": -0.17}, {"atom": "H249", "bonds_angstrom": {"C146": 1.085}, "iao_charge": 0.18}, {"atom": "C154", "bonds_angstrom": {"Si135": 1.82, "Si155": 1.828, "Si153": 1.846}, "bond_angles_degrees": [82.5, 118.9, 157.7], "iao_charge": -0.95, "iao_charge_in_the_clean_stack": -0.63}, {"atom": "C146", "bonds_angstrom": {"H249": 1.085, "Si145": 1.878, "Si133": 1.898, "Si179": 1.908}, "bond_angles_degrees": [97.9, 98.8, 106.9, 107.3, 119.2, 122.5], "iao_charge": -1.04, "iao_charge_in_the_clean_stack": -1.15}, {"atom": "Si153", "bonds_angstrom": {"O241": 1.581, "O213": 1.639, "O243": 1.664, "C154": 1.846}, "bond_angles_degrees": [91.6, 100.9, 105.1, 106.1, 124.2, 131.2], "iao_charge": 1.65, "iao_charge_in_the_clean_stack": 1.29}, {"atom": "O241", "bonds_angstrom": {"Si153": 1.581, "Si179": 1.66}, "bond_angles_degrees": [119.2], "iao_charge": -0.88, "iao_charge_in_the_clean_stack": -0.66}, {"atom": "Si168", "bonds_angstrom": {"O236": 1.584, "O213": 1.609, "O215": 1.746, "C152": 1.849}, "bond_angles_degrees": [87.6, 99.6, 107.7, 114.1, 116.4, 123.1], "iao_charge": 1.67, "iao_charge_in_the_clean_stack": 1.66}, {"atom": "O243", "bonds_angstrom": {"Si153": 1.664, "Si155": 1.671}, "bond_angles_degrees": [93.1], "iao_charge": -0.88, "iao_charge_in_the_clean_stack": -0.89}], "new_bonds_angstrom": {"Si121–S248": 2.18, "Si131–S248": 2.18, "Si141–S248": 2.14, "C146–H249": 1.08, "Si153–O241": 1.58, "Si153–O243": 1.66, "Si168–O215": 1.75}, "broken_bonds_angstrom": {"C146–Si153": 3.2, "C154–O241": 2.74, "Si168–O243": 2.88}, "largest_move_of_a_host_atom_angstrom": {"within 5 Å": 2.0, "beyond": 0.51}, "hirshfeld_spins": {"C154": 0.55}, "hyperfine_couplings_MHz": [{"atom": "C154", "isotope": "C-13", "isotropic": 58.9, "principal_values": [-4.7, -3.6, 185.1]}, {"atom": "Si135", "isotope": "Si-29", "isotropic": 35.7, "principal_values": [34.4, 35.5, 37.4]}, {"atom": "S248", "isotope": "S-33", "isotropic": 29.4, "principal_values": [25.6, 26.2, 36.5]}, {"atom": "Si153", "isotope": "Si-29", "isotropic": 31.6, "principal_values": [27.2, 32.6, 35.1]}], "localised_orbitals": [{"eV": 1.2, "spin": "down", "filling": 0.0, "share_on_the_near_atoms": 0.77, "largest_shares": {"C154": 0.51}}], "included_correction_for_periodic_images_eV": 0.33}, {"charge": "+1", "net_spin_moment_mu_B": 0, "atoms": [{"atom": "S248", "bonds_angstrom": {"Si131": 2.138, "Si121": 2.164, "Si141": 2.169}, "bond_angles_degrees": [105.4, 110.4, 110.8], "iao_charge": -0.18}, {"atom": "H249", "bonds_angstrom": {"C154": 1.082}, "iao_charge": 0.18}, {"atom": "C154", "bonds_angstrom": {"H249": 1.082, "Si153": 1.816, "Si155": 1.826, "Si135": 1.848}, "bond_angles_degrees": [85.9, 88.6, 93.0, 113.0, 121.4, 125.6], "iao_charge": -1.1, "iao_charge_in_the_clean_stack": -0.63}, {"atom": "O241", "bonds_angstrom": {"Si153": 1.611, "Si179": 1.644}, "bond_angles_degrees": [94.6], "iao_charge": -0.92, "iao_charge_in_the_clean_stack": -0.66}], "new_bonds_angstrom": {"Si121–S248": 2.16, "Si131–S248": 2.14, "Si141–S248": 2.17, "Si153–O241": 1.61, "C154–H249": 1.08}, "broken_bonds_angstrom": {"C154–O241": 2.81}, "largest_move_of_a_host_atom_angstrom": {"within 5 Å": 1.24, "beyond": 0.88}, "included_correction_for_periodic_images_eV": 0.07, "near_atoms_angstrom": {"S248": [0.16, -0.96, -0.2], "H249": [-0.13, 0.97, 0.26], "C154": [-0.54, 1.59, 1.04], "Si121": [-0.81, -0.21, -1.99], "Si141": [2.18, -0.18, -0.27], "Si153": [-0.92, 0.18, 2.11], "C122": [-0.74, 1.64, -1.84], "C142": [1.98, 1.67, -0.28], "O213": [0.41, -0.64, 2.61], "Si135": [-1.65, 2.27, -0.28], "Si155": [1.13, 2.28, 1.32], "C146": [-2.43, -0.78, 1.45], "Si123": [1.06, 2.26, -1.81], "Si131": [0.17, -3.1, -0.21], "C114": [-2.5, -0.89, -1.77], "C100": [0.18, -0.9, -3.36], "O243": [1.86, 1.51, 2.56], "O241": [-1.63, 0.69, 3.46], "C118": [-0.72, -3.46, -1.79], "C138": [1.99, -3.45, -0.22], "Si179": [-3.11, 0.08, 3.06]}}, {"charge": "0", "net_spin_moment_mu_B": 1, "atoms": [{"atom": "S248", "bonds_angstrom": {"Si131": 2.118, "Si141": 2.154, "Si121": 2.293}, "bond_angles_degrees": [106.9, 109.9, 112.2], "iao_charge": -0.26}, {"atom": "H249", "bonds_angstrom": {"C154": 1.084}, "iao_charge": 0.19}, {"atom": "C154", "bonds_angstrom": {"H249": 1.084, "Si153": 1.811, "Si155": 1.823, "Si135": 1.849}, "bond_angles_degrees": [85.1, 89.2, 92.3, 113.4, 120.5, 126.0], "iao_charge": -1.1, "iao_charge_in_the_clean_stack": -0.63}, {"atom": "O241", "bonds_angstrom": {"Si153": 1.618, "Si179": 1.644}, "bond_angles_degrees": [94.3], "iao_charge": -0.93, "iao_charge_in_the_clean_stack": -0.66}], "new_bonds_angstrom": {"Si121–S248": 2.29, "Si131–S248": 2.12, "Si141–S248": 2.15, "Si153–O241": 1.62, "C154–H249": 1.08}, "broken_bonds_angstrom": {"C154–O241": 2.8}, "largest_move_of_a_host_atom_angstrom": {"within 5 Å": 1.25, "beyond": 0.88}, "hirshfeld_spins": {"Si121": 0.18, "Si103": 0.07, "Si101": 0.07, "Si89": 0.07}, "hyperfine_couplings_MHz": [{"atom": "Si121", "isotope": "Si-29", "isotropic": -36.7, "principal_values": [-90.6, -9.9, -9.7]}, {"atom": "S248", "isotope": "S-33", "isotropic": 29.2, "principal_values": [27.4, 27.5, 32.9]}, {"atom": "C100", "isotope": "C-13", "isotropic": 28.0, "principal_values": [26.0, 26.2, 31.9]}, {"atom": "C122", "isotope": "C-13", "isotropic": 19.3, "principal_values": [17.3, 17.4, 23.1]}], "localised_orbitals": [{"eV": 2.69, "spin": "up", "filling": 1.0, "share_on_the_near_atoms": 0.39, "largest_shares": {"Si121": 0.18, "Si103": 0.06, "Si101": 0.06, "Si89": 0.05}}], "included_correction_for_periodic_images_eV": 0.0}, {"charge": "−1", "net_spin_moment_mu_B": 0, "atoms": [{"atom": "S248", "bonds_angstrom": {"Si141": 2.126, "Si121": 2.145, "Si131": 2.15}, "bond_angles_degrees": [105.5, 105.8, 112.1], "iao_charge": -0.11}, {"atom": "H249", "bonds_angstrom": {"Si145": 1.681, "Si131": 1.787}, "bond_angles_degrees": [108.9], "iao_charge": -0.3}, {"atom": "C154", "bonds_angstrom": {"Si155": 1.758, "Si153": 1.759, "Si135": 1.766}, "bond_angles_degrees": [112.2, 119.9, 123.9], "iao_charge": -1.31, "iao_charge_in_the_clean_stack": -0.63}, {"atom": "O241", "bonds_angstrom": {"Si179": 1.632, "Si153": 1.642}, "bond_angles_degrees": [94.4], "iao_charge": -0.94, "iao_charge_in_the_clean_stack": -0.66}], "new_bonds_angstrom": {"Si121–S248": 2.15, "Si131–S248": 2.15, "Si131–H249": 1.79, "Si141–S248": 2.13, "Si145–H249": 1.68, "Si153–O241": 1.64}, "broken_bonds_angstrom": {"C154–O241": 2.79}, "largest_move_of_a_host_atom_angstrom": {"within 5 Å": 1.32, "beyond": 0.91}, "localised_orbitals": [{"eV": 0.59, "spin": "both", "filling": 1.0, "share_on_the_near_atoms": 0.65, "largest_shares": {"H249": 0.23, "C130": 0.07, "C150": 0.05, "C146": 0.04}}, {"eV": 1.64, "spin": "both", "filling": 1.0, "share_on_the_near_atoms": 0.69, "largest_shares": {"C154": 0.52}}], "included_correction_for_periodic_images_eV": 0.11}], "hydrogen's_vibrations_in_r²SCAN": {"charge": "+1", "stretches_with_only_that_bond's_atoms_moving_per_cm": [{"bond": "C154–H249", "length_angstrom": 1.082, "with_H": {"harmonic": 3131, "anharmonic_fundamental": 3008}, "with_D": {"harmonic": 2299, "anharmonic_fundamental": 2232}}], "harmonic_modes_of_its_H_with_all_other_atoms_held_per_cm": [944, 1031, 3039], "their_zero_point_energy_eV": {"H": 0.311, "D": 0.22}}, "higher_forms_with_the_passivant": {"charge +2": {"r²SCAN": [{"eV_higher": 0.45, "net_spin_moment_mu_B": 1, "new_bonds_angstrom": {"Si121–S248": 2.17, "Si131–S248": 2.18, "Si141–S248": 2.16, "Si153–O241": 1.63, "O243–H249": 0.98}, "broken_bonds_angstrom": {"C154–O241": 2.68}}, {"eV_higher": 0.53, "net_spin_moment_mu_B": 1, "new_bonds_angstrom": {"Si121–S248": 2.17, "Si131–S248": 2.17, "Si141–S248": 2.16, "Si153–O241": 1.63, "O215–H249": 0.99}, "broken_bonds_angstrom": {"C154–O241": 2.7}}, {"eV_higher": 0.62, "net_spin_moment_mu_B": 1, "new_bonds_angstrom": {"Si121–S248": 2.19, "Si131–S248": 2.14, "Si141–S248": 2.18, "Si153–O241": 1.58, "Si153–O243": 1.66, "C154–H249": 1.09, "Si168–O215": 1.75}, "broken_bonds_angstrom": {"C146–Si153": 3.31, "C154–O241": 2.78, "Si168–O243": 2.93}}, {"eV_higher": 0.88, "net_spin_moment_mu_B": 1, "new_bonds_angstrom": {"Si121–S248": 2.18, "Si131–S248": 2.19, "Si141–S248": 2.16, "C146–H249": 1.1, "Si153–O241": 1.56}, "broken_bonds_angstrom": {"C146–Si153": 2.51, "C154–O241": 2.85}}]}, "charge +1": {"r²SCAN": [{"eV_higher": 0.81, "net_spin_moment_mu_B": 0, "new_bonds_angstrom": {"Si121–S248": 2.16, "Si131–S248": 2.16, "Si141–S248": 2.15, "C146–H249": 1.09, "Si153–O241": 1.59, "Si153–O243": 1.87}, "broken_bonds_angstrom": {"C146–Si153": 3.02, "C154–O241": 2.78}}, {"eV_higher": 0.87, "net_spin_moment_mu_B": 0, "new_bonds_angstrom": {"Si121–S248": 2.17, "Si131–S248": 2.16, "Si141–S248": 2.16, "C146–H249": 1.09, "Si153–O241": 1.56}, "broken_bonds_angstrom": {"C146–Si153": 2.8, "C154–O241": 2.88}}, {"eV_higher": 1.05, "net_spin_moment_mu_B": 0, "new_bonds_angstrom": {"Si121–S248": 2.19, "Si131–S248": 2.17, "Si141–S248": 2.16, "Si153–O241": 1.64, "O213–H249": 0.98}, "broken_bonds_angstrom": {"C154–O241": 2.82}}, {"eV_higher": 1.35, "net_spin_moment_mu_B": 0, "new_bonds_angstrom": {"Si121–S248": 2.16, "Si131–S248": 2.16, "Si141–S248": 2.16, "Si153–O241": 1.64, "O215–H249": 0.99}, "broken_bonds_angstrom": {"C154–O241": 2.78}}, {"eV_higher": 2.53, "net_spin_moment_mu_B": 0, "new_bonds_angstrom": {"Si121–S248": 2.19, "Si131–H249": 1.48, "Si141–S248": 2.18, "Si153–O241": 1.6, "C154–S248": 1.85}, "broken_bonds_angstrom": {"C154–O241": 2.91}}]}, "charge 0": {"r²SCAN": [{"eV_higher": 0.6, "net_spin_moment_mu_B": 1, "new_bonds_angstrom": {"Si121–S248": 2.16, "Si131–S248": 2.17, "Si131–H249": 1.73, "Si141–S248": 2.12, "Si145–H249": 1.68, "Si153–O241": 1.64}, "broken_bonds_angstrom": {"C154–O241": 2.72}}, {"eV_higher": 0.76, "net_spin_moment_mu_B": 1, "new_bonds_angstrom": {"Si121–S248": 2.16, "Si131–S248": 2.14, "Si141–S248": 2.25, "C146–H249": 1.09, "Si153–O241": 1.61, "Si153–O243": 1.69, "Si168–O215": 1.76}, "broken_bonds_angstrom": {"C146–Si153": 3.17, "C154–O241": 2.76, "Si168–O243": 2.79}}, {"eV_higher": 0.97, "net_spin_moment_mu_B": 1, "new_bonds_angstrom": {"Si121–S248": 2.3, "Si131–S248": 2.14, "Si141–S248": 2.14, "C146–H249": 1.1, "Si153–O241": 1.57}, "broken_bonds_angstrom": {"C146–Si153": 2.78, "C154–O241": 2.88}}, {"eV_higher": 1.27, "net_spin_moment_mu_B": 1, "new_bonds_angstrom": {"Si121–S248": 2.16, "Si131–S248": 2.16, "Si141–S248": 2.17, "C146–H249": 1.1, "Si153–O241": 1.64}, "broken_bonds_angstrom": {"Si133–C146": 2.95, "C154–O241": 2.8}}]}, "charge −1": {"r²SCAN": [{"eV_higher": 0.58, "net_spin_moment_mu_B": 0, "new_bonds_angstrom": {"Si121–S248": 2.5, "Si131–S248": 2.1, "Si141–S248": 2.13, "Si153–O241": 1.63, "C154–H249": 1.09}, "broken_bonds_angstrom": {"C154–O241": 2.81}}, {"eV_higher": 1.51, "net_spin_moment_mu_B": 0, "new_bonds_angstrom": {"Si121–S248": 2.16, "Si131–S248": 2.16, "Si141–S248": 2.17, "C146–H249": 1.09, "Si153–O241": 1.65}, "broken_bonds_angstrom": {"Si133–C146": 3.1, "C154–O241": 2.81}}, {"eV_higher": 1.59, "net_spin_moment_mu_B": 0, "new_bonds_angstrom": {"Si121–S248": 2.51, "Si131–S248": 2.12, "Si141–S248": 2.12, "C146–H249": 1.1, "Si153–O241": 1.57}, "broken_bonds_angstrom": {"C146–Si153": 2.76, "C154–O241": 2.88}}, {"eV_higher": 1.65, "net_spin_moment_mu_B": 0, "new_bonds_angstrom": {"Si121–S248": 2.14, "Si131–S248": 2.12, "Si141–S248": 2.41, "C146–H249": 1.09, "Si153–O241": 1.61, "Si153–O243": 1.69, "Si168–O215": 1.76}, "broken_bonds_angstrom": {"C146–Si153": 3.16, "C154–O241": 2.76, "Si168–O243": 2.8}}]}}, "charges_tried_and_not_held_with_the_passivant": {"HSE06": {"+3": "a hole lay in the stack's own filled states, wholly or in part"}}, "run_times": ["r²SCAN relaxation in our DFT code, 61 runs (247 to 248 atoms): 31 to 522 s each on 16 vCPUs (AMD EPYC, AMD EPYC 9755, Intel Xeon, Intel Xeon 6975P-C, Intel Xeon Platinum 8488C).", "search of the defect's forms with the learned potential PET-MAD, 6 runs (247 to 248 atoms): 311 to 766 s each on 16 vCPUs (AMD EPYC, Intel Xeon).", "r²SCAN single point with a search for lower states in our DFT code, 9 runs (247 to 248 atoms): 78 to 428 s each on 16 vCPUs (AMD EPYC, Intel Xeon, Intel Xeon 6975P-C).", "r²SCAN rough single points on the proposed forms in our DFT code, 18 runs (247 to 248 atoms): 19 to 125 s each on 16 vCPUs (AMD EPYC, Intel Xeon).", "relaxations with a learned potential, and not DFT, 23 runs (247 to 248 atoms): 4 to 18 s each on one shared H100.", "r²SCAN relaxation in our DFT code, 19 runs (247 to 248 atoms): 10 to 28 s each on one H100.", "HSE06 relaxation in our DFT code, 11 runs (247 to 248 atoms): 183 to 1,482 s each on 16 vCPUs (AMD EPYC, AMD EPYC 9755, Intel Xeon, Intel Xeon 6975P-C).", "HSE06 single point with a search for lower states in our DFT code, 2 runs (247 to 248 atoms): 27 to 29 s each on one H200.", "HSE06 single point with a search for lower states in our DFT code, 8 runs (247 to 248 atoms): 846 to 3,813 s each on 16 vCPUs (AMD EPYC, Intel Xeon, Intel Xeon 6975P-C, Intel Xeon Platinum 8488C).", "r²SCAN single point with a search for lower states in our DFT code, 4 runs (248 atoms): 14 to 21 s each on one H100.", "HISS single point with a search for lower states in our DFT code (247 atoms): 41 s on one H100.", "HISS single point with a search for lower states in our DFT code (247 atoms): 47 s on one H200.", "HISS single point with a search for lower states in our DFT code, 6 runs (247 to 248 atoms): 628 to 2,224 s each on 16 vCPUs (AMD EPYC, AMD EPYC 9755).", "TASK single point with a search for lower states in our DFT code, 8 runs (247 to 248 atoms): 69 to 292 s each on 16 vCPUs (AMD EPYC, AMD EPYC 9755, Intel Xeon, Intel Xeon 6975P-C).", "r²SCAN displacements of hydrogen in our DFT code (248 atoms): 422 s on 16 vCPUs (Intel Xeon).", "HSE06 relaxation in our DFT code, 3 runs (248 atoms): 14 to 21 s each on one H100.", "HSE06 relaxation in our DFT code, 4 runs (248 atoms): 12 to 24 s each on one H200.", "HSE06 single point with a search for lower states in our DFT code, 2 runs (248 atoms): 27 to 30 s each on one H100."]}